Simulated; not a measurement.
{"formula": "ScZr6In", "space_group": "P4/mmm", "property": "plasma frequency and Fermi velocity", "method": {"name": "r²SCAN", "program": "The DFT code and BoltzTraP2 26.3.1", "known_error": "In our tests on 28 metals, its plasma frequencies missed the measured ones by 13% in the median and were mostly too high, most of all in the magnets Fe and FeSn, at 1.7 and 2.6 times the measured."}, "notes": ["BoltzTraP2 interpolated the bands from 720 irreducible k-points. The sums over the Fermi surface are at 300 K, without spin–orbit coupling. The plasma frequency is Drude's, unscreened. All electrons are taken to have one mean free path λ, which isn't calculated. Correlations that make electrons heavier are left out."], "values": {"plasma_frequency_eV": 2.67, "rms_fermi_velocity_1e5_m_per_s": 2.45, "resistivity_times_mean_free_path_1e-16_ohm_m2": 18.5, "lowest_plasma_frequency_eV": 2.23, "highest_plasma_frequency_eV": 2.87, "resistivity_times_mean_free_path_along_best_axis_1e-16_ohm_m2": 15.7, "resistivity_times_mean_free_path_along_worst_axis_1e-16_ohm_m2": 28.6}, "structure": {"cell": {"a": 4.496, "c": 9.094}, "sites": [["Sc", "1a", 0, 0, 0], ["Zr", "1c", 0.5, 0.5, 0], ["Zr", "1d", 0.5, 0.5, 0.5], ["Zr", "4i", 0, 0.5, 0.2519], ["In", "1b", 0, 0, 0.5]], "relaxed_in": "r²SCAN", "starting_structure": "a calculated one from the Alexandria database"}, "ground_state": {"method": "r²SCAN", "program": "dft", "energy_above_hull_meV_per_atom": 56, "magnetic_order": "none"}, "notes_on_the_results": {"notes": ["The plasma frequency is 2.87 eV in the ab plane and 2.23 along c, with a root mean square of 2.67. On their own k-mesh, these sums have 1.04 states per eV and atom at the Fermi level.", "The resistivity times λ is 15.7 × 10⁻¹⁶ Ω m² in the ab plane and 28.6 along c, with a harmonic mean of 18.5."]}, "run_times": {"this_property": ["r²SCAN single point with band energies, 2 runs (8 atoms, 216 k-points): 13 s (bands at 50 k-points) and 19 s (bands at 126 k-points) on 4 vCPUs (AMD EPYC).", "r²SCAN single point with band energies, 5 runs (8 atoms, 216 k-points): from 9 s (bands at 320 k-points) to 16 s (bands at 720 k-points) on 16 vCPUs (AMD EPYC), summing to 58 s.", "BoltzTraP2, band interpolation and Boltzmann transport, 4 runs (8 atoms): from 2 s (9 bands, 50 irreducible k-points) to 7 s (10 bands, 720 irreducible k-points) on 4 vCPUs, summing to 16 s.", "Together these used 19 vCPU-minutes."]}}